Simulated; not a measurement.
{"formula": "NbCrNi", "space_group": "Amm2", "property": "plasma frequency and Fermi velocity", "method": {"name": "r²SCAN", "program": "The DFT code and BoltzTraP2 26.3.1", "known_error": "In our tests on 28 metals, its plasma frequencies missed the measured ones by 13% in the median and were mostly too high, most of all in the magnets Fe and FeSn, at 1.7 and 2.6 times the measured."}, "notes": ["BoltzTraP2 interpolated the bands from 1016 irreducible k-points. The sums over the Fermi surface are at 300 K, without spin–orbit coupling, averaged over magnetic domains. The plasma frequency is Drude's, unscreened. All electrons are taken to have one mean free path λ, which isn't calculated. Correlations that make electrons heavier are left out.", "These are the figures of the magnetic order that is given, and can change much with that order.", "The remaining notes are on the crystal's structure and ground state.", "r²SCAN puts the magnetic metals Cr, Fe and Co too low in energy beside many of their compounds, so one that has been made can seem unstable, most of all where that element is among its competing phases.", "r²SCAN can give a metal moments that are too large, or that the real one lacks, and can choose the wrong order."], "caution": "The crystal's structure or ground state is in some doubt; see the notes after the results.", "structure": {"cell": {"a": 7.982, "b": 4.821, "c": 8.485}, "sites": [["Nb", "4c", 0.1884, 0, 0], ["Nb", "4c", 0.3163, 0, 0.3305], ["Cr", "4c", 0.2571, 0, 0.6628], ["Cr", "4d", 0, 0.2556, 0.7516], ["Ni", "2a", 0, 0, 0.4984], ["Ni", "2b", 0.5, 0, 0.834], ["Ni", "4e", 0.5, 0.2447, 0.079]], "relaxed_in": "r²SCAN", "starting_structure": "a calculated one from the Materials Project"}, "values": {"plasma_frequency_eV": 2.13, "rms_fermi_velocity_1e5_m_per_s": 1.57, "resistivity_times_mean_free_path_1e-16_ohm_m2": 18.9, "lowest_plasma_frequency_eV": 2.01, "highest_plasma_frequency_eV": 2.24, "resistivity_times_mean_free_path_along_best_axis_1e-16_ohm_m2": 17.9, "resistivity_times_mean_free_path_along_worst_axis_1e-16_ohm_m2": 20.7, "spin_polarisation_of_current_percent": 20}, "ground_state": {"method": "r²SCAN", "program": "dft", "energy_above_hull_meV_per_atom": 120, "magnetic_order": "ferrimagnetic", "kind_of_order_is_decided_in_this_method": false}, "notes_on_the_results": {"notes": ["The plasma frequency is 2.24 eV along c, 2.14 along a and 2.01 along b, with a root mean square of 2.13.", "The resistivity times λ is 17.9 × 10⁻¹⁶ Ω m² along c, 18.3 along a and 20.7 along b, with a harmonic mean of 18.9.", "The mean plasma frequency is 1.65 eV for the majority spin and 1.35 eV for the minority spin, which add in squares. In these sums the two spins have 0.59 and 0.37 states per eV and atom, with root-mean-square velocities of 1.55 and 1.61 × 10⁵ m/s. With one relaxation time, the current's spin polarisation is 20%, in favour of the majority spin.", "The remaining notes are on the crystal's structure and ground state.", "The magnetic order is undecided, since the lowest states are too close to rank with confidence.", "In its magnetic order, a distortion shifts atoms by up to 0.07 Å, which is averaged out in the structure that is given."]}, "run_times": {"this_property": ["r²SCAN single point with band energies, 7 runs (12 atoms, 600 k-points, spin-polarised): from 67 s (bands at 400 k-points) to 2.1 min (bands at 339 k-points) on 16 vCPUs, summing to 11 min.", "BoltzTraP2, band interpolation and Boltzmann transport, 3 runs (12 atoms, 17 bands): from 6 s (148 irreducible k-points) to 9 s (1,016 irreducible k-points) on 4 vCPUs (Intel Xeon), summing to 22 s.", "Together these used 2.9 vCPU-hours."]}}